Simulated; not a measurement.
{"formula": "TaNb12Pt3", "space_group": "Pmmm", "property": "relaxed structure and formation energy", "method": {"name": "r²SCAN", "program": "dft", "known_error": "On alloys and other crystals with few anions or none in our tests, it missed measured formation enthalpies by 0.05 eV per atom and volumes by 1.5% on average. Its competing phases and elements may have used any of our builds. Put on one zero, their energies agreed within 0.13 meV per atom in nine of ten, but about one magnetic run in fifty ended in another state."}, "notes": ["A learned potential took the relaxation's first steps, and DFT finished it. No distortion of lower symmetry was looked for, except any that an order of spins or orbitals brings, so the crystal may be unstable against one.", "The values with spin–orbit coupling rest on a further run, with no atom moved. All the others leave it out.", "The hull is built from a list of measured and predicted phases of these elements, in the same method. Most of those were relaxed by a learned potential and then loosely by DFT, which in a few left the potential's cell as it was.", "In our tests the cohesive energies of 22 transition metals missed by 0.4 eV per atom on average, and a compound carries its elements' errors in proportion.", "The states at the Fermi level are averaged over about 0.1 eV.", "A label such as Nb1 counts that element's sites, in the structure's order.", "The formation energy is relative to bcc Ta, bcc Nb and fcc Pt.", "Our list of phases has no other structure of this formula, so none was compared."], "values": {"formation_energy_eV_per_atom": -0.364, "energy_above_hull_meV_per_atom": 7, "cohesive_energy_eV_per_atom": 6.75, "band_gap_eV": 0.0, "states_at_fermi_level_per_eV_per_atom": 0.94, "unenhanced_sommerfeld_coefficient_mJ_per_K2_per_mol_of_atoms": 2.22, "density_g_per_cm3": 11.11, "volume_Å3_per_atom": 17.57, "magnetic_order": "none", "formation_energy_with_spin_orbit_eV_per_atom": -0.373, "band_gap_with_spin_orbit_eV": 0.0, "states_at_fermi_level_with_spin_orbit_per_eV_per_atom": 0.93, "dimensions_of_bonding": 3, "is_polar": false, "nearest_neighbours_Å": {"Nb–Nb": 2.52, "Nb–Pt": 2.88, "Ta–Nb": 2.91}, "neighbours": {"Ta": "12 Nb (8 at 2.91 and 4 at 2.93 Å) [icosahedron]", "Nb1 and Nb3": "10 Nb (2 at 2.59 to 2.70 and 8 at 3.16 to 3.21 Å), 2 Ta at 2.91 to 2.93 Å and 2 Pt at 2.90 to 2.94 Å", "Nb2 and Nb4": "10 Nb (2 at 2.52 to 2.60 and 8 at 3.17 to 3.19 Å) and 4 Pt at 2.88 to 2.91 Å", "Nb5": "10 Nb (2 at 2.59 to 2.61 and 8 at 3.16 to 3.19 Å), 3 Pt at 2.90 Å and 1 Ta at 2.91 Å", "Pt1 and Pt2": "12 Nb at 2.88 to 2.94 Å [icosahedron]"}, "lowest_mixture_of_other_formulas": [{"formula": "Nb13Pt3", "space_group": "Fm-3", "share_of_atoms": 0.923, "formation_energy_eV_per_atom": -0.37, "structure_is_from": "our own calculations"}, {"formula": "Ta13Pt3", "space_group": "Pmmm", "share_of_atoms": 0.077, "formation_energy_eV_per_atom": -0.381, "structure_is_from": "our own calculations"}], "energy_above_that_mixture_meV_per_atom": 7}, "structure": {"cell": {"a": 5.19, "b": 5.201, "c": 10.416}, "sites": [["Ta", "1a", 0, 0, 0], ["Nb", "2k", 0.2497, 0.5, 0], ["Nb", "2l", 0.2503, 0.5, 0.5], ["Nb", "2s", 0.5, 0, 0.1297], ["Nb", "2s", 0.5, 0, 0.3788], ["Nb", "4u", 0, 0.2491, 0.2504], ["Pt", "1c", 0, 0, 0.5], ["Pt", "2t", 0.5, 0.5, 0.2529]], "relaxed_in": "r²SCAN", "before_relaxation": {"source": "a guess, made by putting other elements into another crystal's structure, and relaxing or resizing it with learned potentials", "space_group": "Pmmm", "cell": {"a": 5.186, "b": 5.203, "c": 10.389}, "sites": [["Ta", "1a", 0, 0, 0], ["Nb", "2k", 0.2471, 0.5, 0], ["Nb", "2l", 0.251, 0.5, 0.5], ["Nb", "2s", 0.5, 0, 0.1278], ["Nb", "2s", 0.5, 0, 0.3788], ["Nb", "4u", 0, 0.2497, 0.2526], ["Pt", "1c", 0, 0, 0.5], ["Pt", "2t", 0.5, 0.5, 0.2484]]}}, "notes_on_the_results": {"notes": ["The relaxed crystal is itself among the listed phases, one built by analogy with a form of TaNb₁₂In₃.", "No lower state came from starting with parallel or opposed spins."]}, "run_times": {"relaxation_and_ground_state": ["The learned potential PET-MAD, first guess at the structure, which DFT may not use (16 atoms): 16 s on 4 vCPUs (AMD EPYC).", "r²SCAN single point, 2 runs (16 atoms): 18 s (144 k-points, light settings) and 19 s (36 k-points, spin-polarised) on 4 vCPUs (AMD EPYC).", "r²SCAN single point, 22 runs (16 atoms): from 10 s to 25 s (both of those: 144 k-points, spin-polarised, light settings) on 16 vCPUs, summing to 5.5 min.", "r²SCAN relaxation (16 atoms, 144 k-points, 6 steps): 17 s on 16 vCPUs (AMD EPYC).", "r²SCAN single point with band energies (16 atoms, 180 k-points, bands at 170 k-points): 23 s on 16 vCPUs (AMD EPYC).", "r²SCAN single point with density of states (16 atoms, 64 k-points, 512-point k-mesh for the density of states): 17 s on 16 vCPUs (AMD EPYC).", "r²SCAN+SOC single point with density of states (16 atoms, 64 k-points, 512-point k-mesh for the density of states): 45 s on 16 vCPUs (Intel Xeon).", "Together these used 2.0 vCPU-hours."]}}